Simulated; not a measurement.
{"formula": "Sr6YGa(BO3)6", "space_group": "R-3", "property": "effective masses", "method": {"name": "r²SCAN without spin–orbit coupling or phonons, as the bare bands' conductivity masses, averaged over each edge's carriers at 300 K", "program": "The DFT code and BoltzTraP2 26.3.1"}, "notes": ["A carrier's mass is the harmonic mean over directions.", "The distance to the next band is the least at one k-point, among the states within 0.1 eV of the edge.", "Coordinates of k are in the reciprocal axes of the conventional cell.", "The remaining notes are on the crystal's structure and ground state.", "The gap in r²SCAN is typically 20 to 30% too narrow, by our tests."], "caution": "Some of these results are doubtful; see the notes after them.", "structure": {"cell": {"a": 12.19, "c": 9.134}, "sites": [["Sr", "18f", 0.0422, 0.4715, 0.305], ["Y", "3a", 0, 0, 0], ["Ga", "3b", 0, 0, 0.5], ["B", "18f", 0.057, 0.1919, 0.2419], ["O", "18f", 0.0069, 0.2628, 0.1914], ["O", "18f", 0.0324, 0.8714, 0.151], ["O", "18f", 0.0433, 0.1563, 0.3879]], "relaxed_in": "r²SCAN", "starting_structure": "a calculated one from the Materials Cloud three-dimensional crystals database, as copied in the data set Massive Atomic Diversity"}, "values": {"electron_mass_mₑ": 0.55, "electron_masses_by_direction_mₑ": {"in the ab plane": 0.55, "along c": 0.56}, "electron_density_of_states_mass_mₑ": 0.54, "effective_density_of_conduction_states_at_300_K_per_cm3": 1e+19, "conduction_bottom_at": "Γ", "distance_to_the_next_conduction_band_eV": 0.79, "hole_mass_mₑ": 21, "hole_masses_by_direction_mₑ": {"in the ab plane": 19, "along c": 30}, "hole_density_of_states_mass_mₑ": 23, "effective_density_of_valence_states_at_300_K_per_cm3": 2.7e+21, "valence_top_at": "zone-boundary point k = (0.5, 0, 0.5)", "distance_to_the_next_valence_band_eV": 0.0}, "ground_state": {"method": "r²SCAN", "program": "dft", "energy_above_hull_meV_per_atom": 0, "magnetic_order": "none"}, "notes_on_the_results": {"on_the_method": {"known_error": "We have no test on bands as narrow as its holes', whose masses depend strongly on the functional, and whose real carriers often hop as small polarons, while in our tests the electrons' masses of 12 semiconductors were 8% off HSE06's."}}, "run_times": {"this_property": ["r²SCAN single point with band energies, 5 runs (32 atoms, 3×3×3 k-mesh): from 7 s (bands at 30 k-points) to 62 s (bands at 320 k-points) on 16 vCPUs, summing to 3.4 min.", "BoltzTraP2, band interpolation and Boltzmann transport (32 atoms, 7 bands, 321 irreducible k-points): 4 s on 4 vCPUs (Intel Xeon).", "Together these used 55 vCPU-minutes."]}}